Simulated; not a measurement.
{"formula": "La4Cu5Sb8", "space_group": "P4mm", "property": "orbital make-up of the electronic states", "method": {"name": "r²SCAN, with Löwdin's projections of the states", "program": "our DFT code", "known_error": "In our tests on 61 crystals, our DFT code and VASP agreed within 0.05 eV on a centre and 1 point on a share nine times in ten, but another choice of orbitals often changes a share by 10 to 60% of itself, and typically moves a centre by 0.1 eV, or by 0.3 for an early metal's d and 0.7 for a metal's p."}, "notes": ["Our DFT code projects the states on free atoms' orbitals, made orthogonal by Löwdin's method, and our own script averages over energy, so counts and shares are approximate.", "A shell's centre is the mean energy of the middle 80% of its filled states, over all its element's atoms, and its marks are the means around their 10% and 90% points. Its count includes its share of the bonds, so a formally empty shell has one too.", "Energies are from the Fermi level, and states are counted down to −12 eV, or −17 for La 5d, Sb 5s and Sb 5p. A shell may have gaps between its marks, so its centre is a mean and needn't be a level. Weight in a distant band can pull a mark far out, and the centre too.", "Densities of states are of both spins, and are converged to about 5%, except beside narrow peaks and in dips. Those at the Fermi level are averaged over about 0.1 eV, so beside a steep edge they take in its tail.", "The rest of the states lies in shells that aren't named, such as most elements' outer s, or in no orbital, as between the atoms. Most metals' empty p shells aren't projected on, so their neighbours' counts and shares take in part of that weight.", "The d shell of La is wide enough to take in part of the neighbours' states, so its weight in the filled states and at the Fermi level can be too high.", "The f shell of La is empty in the free atom, so its count is mixed in from other states, and its weight in the filled states and at the Fermi level depends much on the projection.", "These states are calculated without spin–orbit coupling, which would split Sb 5p."], "structure": {"cell": {"a": 4.421, "c": 21.077}, "sites": [["La", "1a", 0, 0, 0], ["La", "1a", 0, 0, 0.4885], ["La", "1b", 0.5, 0.5, 0.2434], ["La", "1b", 0.5, 0.5, 0.7415], ["Cu", "1a", 0, 0, 0.8017], ["Cu", "2c", 0.5, 0, 0.1197], ["Cu", "2c", 0.5, 0, 0.615], ["Sb", "1a", 0, 0, 0.1906], ["Sb", "1a", 0, 0, 0.683], ["Sb", "1b", 0.5, 0.5, 0.0475], ["Sb", "1b", 0.5, 0.5, 0.5439], ["Sb", "2c", 0.5, 0, 0.3666], ["Sb", "2c", 0.5, 0, 0.8722]], "relaxed_in": "r²SCAN", "starting_structure": "a calculated one from the Materials Project"}, "values": {"filled_shells": {"La 5d": {"electrons_per_atom": 2.2, "centre_eV": -2.82, "lower_mark_eV": null, "upper_mark_eV": -0.8}, "La 4f": {"electrons_per_atom": 0.2, "centre_eV": -1.6, "lower_mark_eV": -4.9, "upper_mark_eV": -0.2}, "Cu 3d": {"electrons_per_atom": 9.8, "centre_eV": -3.28, "lower_mark_eV": -4.2, "upper_mark_eV": -2.2}, "Sb 5s": {"electrons_per_atom": 1.6, "centre_eV": -9.58, "lower_mark_eV": -11.1, "upper_mark_eV": -4.9}, "Sb 5p": {"electrons_per_atom": 3.6, "centre_eV": -3.05, "lower_mark_eV": -5.7, "upper_mark_eV": -0.9}}, "states_at_the_fermi_level_per_eV_per_atom": 0.2, "mean_states_per_eV_per_atom_in_ranges_from_the_fermi_level": {"−1.5 to 0 eV": 0.45, "−0.3 to 0 eV": 0.28, "0 to 0.3 eV": 0.17, "0 to 1.5 eV": 0.41}, "shares_at_the_fermi_level_percent": {"Sb 5p": 55, "La 5d": 17, "Cu 3d": 8, "La 4f": 8, "Sb 5s": 6, "the rest": 5}, "states_at_the_fermi_level_per_eV_per_atom_of_its_element": {"La 5d": 0.15, "La 4f": 0.071, "Cu 3d": 0.057, "Sb 5s": 0.025, "Sb 5p": 0.24}}, "ground_state": {"method": "r²SCAN", "program": "our DFT code", "energy_above_hull_meV_per_atom": 25, "magnetic_order": "none"}, "notes_on_the_results": {"notes": ["Part of La 5d lies far down, among the s bands, which pull its lower mark down to −8.2 eV, so that isn't given as a value.", "Within 1.5 eV of the Fermi level the density of states, per eV and atom and averaged over about 0.1 eV, is highest (1.20) at the upper end of that range. Within 1.5 eV of the Fermi level it is lowest (0.17) at +0.25 eV."]}, "run_times": {"this_property": ["Our DFT code, r²SCAN single point with density of states (17 atoms, 192 k-points, 900-point k-mesh for the density of states): 1.9 min on 16 vCPUs (AMD EPYC)."]}}